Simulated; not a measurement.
{"formula": "ZrAu3", "space_group": "Pmmn", "property": "surface energy and work function", "of": {"face": "(0 1 0)", "terminations": ["2 Au, with ZrAu at 1.53 Å beneath it as cut", "ZrAu, with 2 Au at 1.53 Å beneath it as cut"]}, "method": {"name": "r²SCAN on a slab", "program": "dft", "known_error": "In our r²SCAN tests, work functions were 0.2 eV too low on average and up to 0.7 (37 faces of 16 crystals), and five elements' mean surface energies within 21% of measurement; compounds' are untested."}, "notes": ["The surface stress is rough: in our test on one face of a metal, it went from 0.8 to 1.9 N/m with the mesh and the thickness.", "The cut breaks 25.2 Au–Au (2.87 to 3.10 Å) and 25.2 Zr–Au (2.90 to 3.06 Å) bonds per nm², for the two new faces together.", "The slab's two sides differ, so its energy and stress are their means, and any pair of numbers is in the order of the terminations.", "The slab is bare and stoichiometric. A learned potential (PET-OMat) chose its cut and starting positions, from which r²SCAN relaxed it, with its middle held. A reconstruction may have been missed, and no other thickness was tried.", "The values leave out spin–orbit coupling."], "structure": {"origin_choice": 2, "cell": {"a": 4.841, "b": 6.129, "c": 4.923}, "sites": [["Zr", "2a", 0.25, 0.25, 0.1612], ["Au", "2b", 0.25, 0.75, 0.16], ["Au", "4e", 0.25, 0.5032, 0.6646]], "relaxed_in": "r²SCAN", "starting_structure": "a calculated one from the Materials Project", "slab": {"atoms": 24, "thickness_A": 18.4, "surface_cell": {"a": 4.84, "b": 4.92, "gamma": 90.0}}}, "values": {"mean_surface_energy_J_per_m2": 1.5, "work_function_eV": [4.98, 3.64], "mean_tensile_surface_stress_averaged_over_directions_N_per_m": 0.7, "outer_atoms_move_out_from_slab_middle_A": [{"Au": -0.08}, {"Zr": -0.27, "Au": -0.04}]}, "ground_state": {"method": "r²SCAN", "program": "dft", "energy_above_hull_meV_per_atom": 0, "magnetic_order": "none"}, "notes_on_the_results": {"notes": ["Another cut of this face gives 1.36 J/m².", "Another cut of this face gives 1.4 J/m²."]}, "run_times": {"this_property": ["The learned potential PET-OMat, first guess at the structure, which DFT may not use (8 atoms): 15 s on 4 vCPUs (AMD EPYC).", "The learned potential PET-OMat, screening and relaxations of candidate slabs, 3 runs (at most 112 atoms): from 54 s (1 face) to 2.0 min (13 faces) on 16 vCPUs (AMD EPYC), summing to 4.0 min.", "r²SCAN relaxation in a fixed cell, 5 runs (cell with vacuum): from 59 s (24 atoms, 48 k-points, 4 steps) to 3.0 min (48 atoms, 32 k-points, 5 steps) on 16 vCPUs (AMD EPYC), summing to 8.6 min.", "r²SCAN single point, 9 runs: from 15 s (8 atoms, 1,512 k-points) to 3.1 min (48 atoms, 72 k-points, cell with vacuum) on 16 vCPUs (AMD EPYC), summing to 9.4 min.", "Together these used 5.9 vCPU-hours.", "These runs were for 5 cuts of its faces together."]}}